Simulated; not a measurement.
{"formula": "LaCoF7", "space_group": "P2_1/c", "property": "relaxed structure and formation energy", "method": {"name": "r²SCAN+U (U = 2.3 eV on Co)", "program": "dft", "known_error": "On oxides and halides with a U in our tests, it missed measured formation enthalpies by 0.03 eV per atom and volumes by 1% on average. Its competing phases and elements may have used any of our builds. Put on one zero, their energies agreed within 0.13 meV per atom in nine of ten, but about one magnetic run in fifty ended in another state."}, "notes": ["A learned potential took the relaxation's first steps, and DFT finished it. No distortion of lower symmetry was looked for, except any that an order of spins or orbitals brings, so the crystal may be unstable against one.", "The hull is built from a list of measured and predicted phases of these elements, in the same method. Most of those were relaxed by a learned potential and then loosely by DFT, which in a few left the potential's cell as it was.", "The energies of the metals with a U, and of O₂, F₂ and Cl₂, each have a shift that is fitted to measured formation enthalpies.", "In our tests on fluorides of Cr and Co, the method favoured the metal's higher valence by about 0.2 eV per metal atom, which bears on the energy above the hull.", "A label such as F1 counts that element's sites, in the structure's order.", "The formation energy is relative to double hcp La, Co's fitted energy and F₂'s fitted energy.", "Our list of phases has no other structure of this formula, so none was compared.", "In our tests on five chlorides and bromides, the gap in r²SCAN with a U was up to 1.5 eV too narrow. We have tested no fluoride, whose gap may be several eV too narrow.", "r²SCAN+U can choose the wrong magnetic order, or give one to a crystal that really has none."], "caution": "Some of these results are doubtful; see the notes after them.", "structure": {"cell": {"a": 9.088, "b": 5.31, "c": 12.185, "beta": 119.12}, "sites": [["La", "4e", 0.1911, 0.2363, 0.2614], ["Co", "4e", 0.2775, 0.7428, 0.0418], ["F", "4e", 0.041, 0.6392, 0.7223], ["F", "4e", 0.0536, 0.7368, 0.9552], ["F", "4e", 0.2702, 0.5678, 0.1646], ["F", "4e", 0.2706, 0.0248, 0.1183], ["F", "4e", 0.2863, 0.0412, 0.4667], ["F", "4e", 0.2896, 0.5801, 0.4221], ["F", "4e", 0.5014, 0.7364, 0.1318]], "relaxed_in": "r²SCAN+U (U = 2.3 eV on Co)", "before_relaxation": {"source": "a guess, made by putting other elements into another crystal's structure, and relaxing or resizing it with learned potentials", "space_group": "P2_1/c", "cell": {"a": 9.039, "b": 5.482, "c": 12.081, "beta": 118.29}, "sites": [["La", "4e", 0.196, 0.2351, 0.2645], ["Co", "4e", 0.2715, 0.7431, 0.0405], ["F", "4e", 0.0358, 0.6155, 0.7259], ["F", "4e", 0.0496, 0.7389, 0.956], ["F", "4e", 0.2607, 0.5655, 0.1608], ["F", "4e", 0.2673, 0.0171, 0.1219], ["F", "4e", 0.2814, 0.0346, 0.4637], ["F", "4e", 0.2857, 0.5793, 0.4228], ["F", "4e", 0.4947, 0.7404, 0.129]]}}, "values": {"formation_energy_eV_per_atom": -2.958, "energy_above_hull_meV_per_atom": 0, "band_gap_eV": 2.16, "gap_is_direct": true, "least_direct_gap_eV": 2.16, "density_g_per_cm3": 4.28, "volume_Å3_per_atom": 14.27, "magnetic_order": "antiferromagnetic", "kind_of_order_is_decided_in_this_method": false, "net_moment_μB_per_formula_unit": 0.0, "dimensions_of_bonding": 3, "is_polar": false, "nearest_neighbours_Å": {"Co–F": 1.78, "La–F": 2.31}, "neighbours": {"La": "8 F at 2.31 to 2.50 Å", "Co": "6 F (4 at 1.78 and 2 at 1.79 Å) [CoF₆ octahedron]", "F1": "2 La at 2.31 and 2.33 Å (134° apart)", "F2, F3, F4, F5, F6 and F7": "1 Co at 1.78 to 1.79 Å and 1 La at 2.41 to 2.50 Å"}, "lowest_mixture_of_other_formulas": [{"formula": "CoF3", "space_group": "C2/c", "share_of_atoms": 0.444, "formation_energy_eV_per_atom": -2.131}, {"formula": "LaF3", "space_group": "P-3c1", "share_of_atoms": 0.444, "formation_energy_eV_per_atom": -4.524, "structure_is_from": "the Materials Project"}, {"formula": "F2", "share_of_atoms": 0.111}], "energy_above_that_mixture_meV_per_atom": -1}, "notes_on_the_results": {"notes": ["The lowest orders that were compared lie within 1 meV per magnetic atom of each other, so in this method the crystal would order only below about 10 K, if at all, unless other pairs of spins couple more strongly.", "Through its 8 F, La shares corners with 2 La and 6 Co. Through its 6 F, Co shares corners with 6 La.", "The relaxed crystal is itself among the listed phases, one built by analogy with a form of PrPtF₇.", "The magnetic order is undecided, since the lowest states are too close to rank with confidence.", "The gap depends on the order: in r²SCAN+U and on the same k-points, another state, with a net moment of 0.5 μB per formula unit, has a gap that is 0.11 eV narrower.", "Occupations of the d shells' natural orbitals, out of 1 for each spin, with U = 2.3 eV on Co: Co, majority 1.00 × 2, 0.99, 0.44 × 2 and minority 1.00 × 2, 0.37, 0.36, 0.20.", "The electrons with a U may settle in several states, and this is the lowest that a search found in this cell.", "The band gap is direct, at Γ. The conduction bands are as low at the zone-boundary point k = (0.5, 0, 0), to within 0.01 eV. Here k is in the reciprocal axes of the conventional cell."]}, "run_times": {"relaxation_and_ground_state": ["The learned potential PET-OMat, first guess at the structure, which DFT may not use (36 atoms): 13 s on 4 vCPUs (Intel Xeon).", "r²SCAN+U single point, 28 runs (spin-polarised): from 11 s (36 atoms, 12 k-points, light settings) to 94 s (36 atoms, 72 k-points) on 16 vCPUs, summing to 11 min.", "r²SCAN+U single point, 6 runs (36 atoms, 12 k-points, light settings): from 14 s to 34 s (spin-polarised) on 4 vCPUs (AMD EPYC), summing to 2.5 min.", "r²SCAN+U relaxation, 4 runs (36 atoms, spin-polarised, 7 steps): from 26 s to 37 s (both of those: 18 k-points) on 16 vCPUs (AMD EPYC), summing to 2.2 min.", "r²SCAN+U search for the lowest filling of the orbitals, 2 runs (36 atoms, 9 k-points, spin-polarised, light settings): 75 s to 15 min each on 4 vCPUs (AMD EPYC).", "r²SCAN+U single point with band energies, 2 runs (36 atoms, 72 k-points, spin-polarised): 63 s (bands at 21 k-points) and 1.8 min (bands at 72 k-points) on 16 vCPUs (AMD EPYC).", "Together these used 5.6 vCPU-hours."]}}